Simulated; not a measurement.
{"formula": "Ba2NbN3", "space_group": "Cmce", "property": "spin–orbit splittings at the band edges", "method": {"name": "r²SCAN with spin–orbit coupling", "program": "dft", "known_error": "In our tests on 11 semiconductors with no atom heavier than tellurium, r²SCAN's split-off energies were typically 5% under the measured ones (in Carrier and Wei, arXiv:cond-mat/0403409), while its gaps are usually too narrow, and its spin splittings have had only one test against measurement (Sakano et al., arXiv:1205.3005)."}, "notes": ["The bands, and so the gap, were made self-consistent with spin–orbit coupling, with no atom moved.", "The crystal has an inversion, which with time reversal keeps every level twofold, so no band's spins are split.", "Coordinates of k are in the reciprocal axes of the conventional cell.", "The remaining notes are on the crystal's structure and ground state.", "The gap in r²SCAN is typically 20 to 30% too narrow, by our tests."], "values": {"r²SCAN_gap_without_the_coupling_eV": 2.29, "r²SCAN_gap_with_the_coupling_eV": 2.29, "valence_top_at": "zone-boundary point k = (0, 1, 0)", "conduction_bottom_at": "zone-boundary point k = (0, 1, 0)", "valence_spin_splitting_meV": 0, "valence_spin_splitting_coefficient_α_eV_Å": 0, "conduction_spin_splitting_meV": 0, "conduction_spin_splitting_coefficient_α_eV_Å": 0}, "structure": {"cell": {"a": 6.17, "b": 11.899, "c": 13.262}, "sites": [["Ba", "8f", 0, 0.0532, 0.142], ["Ba", "8f", 0, 0.1346, 0.5781], ["Nb", "8f", 0, 0.2486, 0.3356], ["N", "8e", 0.25, 0.2889, 0.25], ["N", "8f", 0, 0.0914, 0.3686], ["N", "8f", 0, 0.1587, 0.953]], "relaxed_in": "r²SCAN", "starting_structure": "a guess, made by putting other elements into another crystal's structure, and relaxing or resizing it with learned potentials"}, "ground_state": {"method": "r²SCAN", "program": "dft", "energy_above_hull_meV_per_atom": 6, "magnetic_order": "none"}, "notes_on_the_results": {"notes": ["Without the coupling, neither edge is a threefold level that lies clear of the other bands, so no split-off energy is given.", "The remaining notes are on the crystal's structure and ground state.", "The crystal lies 6 meV per atom above another structure of this formula, one from the Materials Project in space group C2/c."]}, "run_times": {"this_property": ["r²SCAN+SOC single point with band energies (24 atoms, 24 k-points, with a search for the band edges over many further k-points): 26 s on 16 vCPUs (AMD EPYC)."]}}